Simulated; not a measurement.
{"formula": "Ba2Ag4GaSn3", "space_group": "P-4m2", "property": "optical response and colour of a metal", "method": {"name": "r²SCAN", "program": "dft", "known_error": "In our tests on 21 metals, its reflectance near 633 nm missed the measured one by 4 percentage points in the median, but by 19 to 28 in copper, TiN and AuAl₂, and in an earlier test by 38 in VN."}, "notes": ["The spectrum is that of independent particles, without local fields or spin–orbit coupling. The free electrons' damping isn't calculated, but taken as 0.1 eV. The transitions between bands are smeared by 0.1 eV, and their lifetimes, which would smooth peaks and dips, are left out.", "A reflectance is a flat surface's at normal incidence, and the colour is that of its mirror reflection in daylight. They and ε are means over polarisations. The film is free-standing and has that mean ε, and the sunlight is AM1.5G. The sphere is far smaller than the wavelength, and a value for a range is a mean over photon energy. The dip is the lowest clear local minimum from 390 to 750 nm, and its place is only rough.", "r²SCAN puts the filled d bands of Ag too high, so any transitions from them begin too low, in a true metal by some tenths of an eV.", "The lowest plasmon is taken as the first energy at which ε₁ rises through zero with an ε₂ under 2, or under 5 if that zero is sharp. The strongest peak of energy loss can lie far higher. Over 8 eV ε₁ often grazes zero, so the plasmon can be many eV wide, and another zero could have counted. Its energy hasn't been tested against measurement."], "structure": {"cell": {"a": 4.78, "c": 11.408}, "sites": [["Ba", "2g", 0, 0.5, 0.2489], ["Ag", "1a", 0, 0, 0], ["Ag", "1b", 0.5, 0.5, 0], ["Ag", "2g", 0, 0.5, 0.6258], ["Ga", "1c", 0.5, 0.5, 0.5], ["Sn", "1d", 0, 0, 0.5], ["Sn", "2g", 0, 0.5, 0.8706]], "relaxed_in": "r²SCAN", "starting_structure": "a calculated one from the Alexandria database"}, "values": {"unscreened_plasma_energy_of_free_electrons_eV": 4.71, "least_unscreened_plasma_energy_over_polarisations_eV": 3.97, "polarisation_of_plasmon_and_onset": "across c", "lowest_plasmon_eV": 10.77, "interband_onset_eV": null, "reflectance_percent": {"450 nm": 38, "550 nm": 51, "633 nm": 60, "650 nm": 61}, "permittivity_at_633_nm": {"ε1": -6.6, "ε2": 9.9}, "dip_in_reflectance": {"wavelength_nm": 490, "reflectance_percent": 36}, "interband_ε2": {"0.5 eV": 52, "0.75 eV": 33, "1 eV": 28, "1.25 eV": 21, "1.5 eV": 14, "2 eV": 9.3, "3 eV": 9.2, "5 eV": 5.6}, "plasmonic_quality_−ε1/ε2_at_633_nm": 0.66, "colour_CIELAB": {"L*": 76, "a*": 7, "b*": 14, "C*": 16}, "sunlight_absorbed_by_an_opaque_piece_percent": 38, "daylight_through_a_10_nm_film_percent": 47, "width_of_hyperbolic_range_eV": 0.0, "absorption_of_a_small_sphere_in_water_um2_per_um3": {"400 to 700 nm": 27, "700 to 1350 nm": 6.3}, "mean_interband_ε2_from_800_to_2500_nm": 28}, "ground_state": {"method": "r²SCAN", "program": "dft", "energy_above_hull_meV_per_atom": 46, "magnetic_order": "none"}, "notes_on_the_results": {"notes": ["The free electrons' plasma energy is 4.71 eV (5.0 across c and 4.0 along c). The plasmon is given for light polarised across c, where the crystal conducts best. That polarisation's ε₁ first rises through zero at 2.81 eV, but with an ε₂ of 9.2 that is too damped to count as a plasmon. The lowest zero that is sharp, or has little loss, is the plasmon at 10.77 eV.", "Up to 8 eV, the mean ε₂ of the transitions between bands has a local peak of 9.9 at 3.2 eV. For light polarised across c, the ε₂ of the transitions between bands is already over 1 at 0.3 eV, the lowest energy that is looked at, so no onset is given. A clear window, in which it stays under 1 just above the plasmon, is looked for only where the plasmon lies under 5 eV.", "Between 0.5 and 5 eV, a small sphere of it in water absorbs with its most prominent peak at 2.33 eV, where its cross-section for each volume is 38 μm² per μm³ and ε is −1.9 + 5.1i for the polarisation that absorbs most. By 5 eV that cross-section has risen further, to 83. The sphere's plasmon needs ε₁ near −3.5 and a small ε₂.", "From 2.93 eV to 4.07 eV, ε₁ is negative for one polarisation and positive for another, and that is the widest of several such stretches. But to count as hyperbolic it has to be larger in size than ε₂ in both, and no such range is 0.05 eV wide. Within that stretch it comes nearest at 3.40 eV, where ε is −2.3 + 9.7i across c and 2.1 + 8.9i along c."]}, "run_times": {"this_property": ["r²SCAN single point with independent-particle optics (10 atoms, 256 k-points, 128-point k-mesh for the optics, 160 bands, k·p interpolation between the k-points): 2.3 min on 4 vCPUs (AMD EPYC)."]}}